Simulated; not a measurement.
{"formula": "Sc3NiPt2In3", "space_group": "P-62m", "property": "electric field gradients and quadrupole couplings", "method": {"name": "r²SCAN", "program": "our DFT code", "known_error": "These runs use's own PAW data, which differ from the ground state's."}, "notes": ["The gradients are for atoms at rest. Vzz is the tensor's principal value of largest size. A coupling is the size of eQVzz/h, for the isotope's tabulated quadrupole moment Q (Stone, IAEA, INDC(NDS)-0833, 2021).", "Spin–orbit coupling is left out, which can move the gradients at and beside Pt and In. In our tests it moved some heavy elements' by next to nothing, and Bi's in Bi₂Se₃ by over half.", "We haven't compared a gradient at Pt with measurement, so the known error doesn't cover it."], "caution": "Some of these results are doubtful; see the notes after them.", "structure": {"cell": {"a": 7.531, "c": 3.413}, "sites": [["Sc", "3f", 0.4042, 0, 0], ["Ni", "1a", 0, 0, 0], ["Pt", "2d", "1/3", "2/3", 0.5], ["In", "3g", 0.7416, 0, 0.5]], "relaxed_in": "r²SCAN", "starting_structure": "a guess, made by putting other elements into another crystal's structure, and relaxing or resizing it with learned potentials"}, "values": {"sites": {"Sc": {"Vzz_1e21_V_per_m2": 2.48, "asymmetry": 0.18, "isotope": "45Sc", "quadrupole_coupling_size_MHz": 13.2, "highest_NQR_line_MHz": 2.82}, "Ni": {"Vzz_1e21_V_per_m2": 3.37, "asymmetry": 0.0, "isotope": "61Ni", "quadrupole_coupling_size_MHz": 13.2, "highest_NQR_line_MHz": 6.6}, "Pt": {"Vzz_1e21_V_per_m2": 34.7, "asymmetry": 0.0, "Vzz_axis": "along c"}, "In": {"Vzz_1e21_V_per_m2": 5.94, "asymmetry": 0.12, "isotope": "115In", "quadrupole_coupling_size_MHz": 111, "highest_NQR_line_MHz": 18.5}}}, "ground_state": {"method": "r²SCAN", "program": "our DFT code", "energy_above_hull_meV_per_atom": 0, "magnetic_order": "none"}, "notes_on_the_results": {"notes": ["By Löwdin's projections in our DFT code, Pt's d orbitals hold 9.04 electrons, and dxy + dx²−y² − (dxz + dyz)/2 − dz² is −0.04, with z along the axis of Vzz. These counts move charge from anions to cations, so they compare only between sites with like neighbours, and to about 0.03 electron. A positive imbalance makes Vzz more positive, but uneven p orbitals, which aren't counted, often outweigh it.", "The gradient at Pt is what is left of large parts that cancel.", "The gradient at Ni is less sure than the known error says. In our repeats of gradients over 0.3 × 10²¹ V/m² that passed our other checks, our DFT code's and VASP's sizes differed by over a quarter at 17 of 48 sites of Ni, against 4% of the sites of most other elements.", "At Sc, Ni and In, a coarser mesh of k-points may change the gradient by up to a quarter, or by 0.04 × 10²¹ V/m² where it is small."]}, "run_times": {"this_property": ["Our DFT code, r²SCAN single point with electric field gradients (9 atoms, 2,904 k-points): 65 s on 4 vCPUs (Intel Xeon).", "Our DFT code, r²SCAN single point with electric field gradients on a coarser k-mesh as a check (9 atoms, 1,539 k-points): 50 s on 4 vCPUs (Intel Xeon).", "Our DFT code, r²SCAN single point (9 atoms, 686 k-points): 38 s on 4 vCPUs (AMD EPYC).", "Together these used 10 vCPU-minutes."]}}